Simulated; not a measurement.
{"formula": "Ba4OF6", "space_group": "P4_2/nmc", "property": "band gap", "method": {"name": "HSE06, without phonons or spin–orbit coupling, but for the values that name the coupling", "program": "dft"}, "notes": ["Coordinates of k are in the reciprocal axes of the conventional cell."], "caution": "The crystal's structure or ground state is in some doubt; see the notes after the results.", "structure": {"origin_choice": 2, "cell": {"a": 8.701, "c": 6.255}, "sites": [["Ba", "8g", 0.25, 0.0037, 0.0441], ["O", "2a", 0.75, 0.25, 0.75], ["F", "4d", 0.25, 0.25, 0.2851], ["F", "8f", 0.5276, 0.4724, 0.25]], "relaxed_in": "r²SCAN", "starting_structure": "a calculated one from the Materials Project"}, "values": {"band_gap_eV": 5.03, "gap_type": "direct", "valence_top_at": "Γ", "conduction_bottom_at": "Γ", "least_direct_gap_eV": 5.03, "band_gap_with_spin_orbit_eV": 5.01}, "ground_state": {"method": "r²SCAN", "program": "dft", "energy_above_hull_meV_per_atom": 25, "band_gap_eV": 3.99, "magnetic_order": "none"}, "notes_on_the_results": {"notes": ["The valence bands are as high at a point near k = (0, 0, 0.24), to within 0.01 eV.", "The gap with spin–orbit coupling is HSE06's, less the 0.02 eV that the coupling takes from the gap in r²SCAN on this structure.", "The remaining notes are on the crystal's structure and ground state.", "Learned potentials relaxed some other structures of this formula and put them higher, and DFT didn't calculate them, so one may still be lower."], "on_the_method": {"known_error": "In our tests on crystals other than halides to which it gave 4 to 6 eV, HSE06 missed 14 measured band gaps by 0.4 eV on average, nearly always too narrow, and 28 edges of absorption by as much, either way."}}, "run_times": {"this_property": ["HSE06 single point with band energies (22 atoms, 3×3×3 k-mesh, bands at 6 k-points): 35 s on 16 vCPUs (AMD EPYC).", "r²SCAN+SOC single point with band energies (22 atoms, 24 k-points, with a search for the band edges over many further k-points): 27 s on 16 vCPUs (AMD EPYC).", "Together these used 17 vCPU-minutes.", "Of these, the runs added for a study of the band edges with spin–orbit coupling (methods run: r²SCAN+SOC) used 7.2 vCPU-minutes.", "A calculation may also rest on runs that weren't added for it."]}}